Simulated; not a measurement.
{"subject": "Diffusion of one Cu adatom on monolayer WS₂ under 1.5% of biaxial tension", "series": ["Adatoms on monolayer WS₂ under 1.5% of biaxial tension, in which the adatom changes", "Cu adatoms on monolayer WS₂, under strain, in which the biaxial strain changes"], "substrate": "The cell has W₁₆S₃₂ and one adatom, in 12.87 × 12.87 Å at 60°, and is 18.6 Å high. The sheet is free-standing, with no atom held, and its unstrained r²SCAN+rVV10 lattice constant is 3.170 Å. The clean slab was relaxed in each semilocal method, also from one random shake, which found nothing lower by over 0.02 eV.", "method": {"r²SCAN+rVV10": "Plane-wave PAW in the DFT code, with a cutoff of 450 eV (the middle of a smooth one), 2 × 2 k-points centred on Γ, Gaussian smearing of 0.01 eV extrapolated to zero, and a dipole correction. Spin is collinear, with a free moment. Each site and saddle is converged to 0.03 eV/Å on DFT's own forces, and each saddle's DFT curvature along its path is negative or nearly zero, unless a doubt says otherwise. Forces had an SCF tolerance of 1e-6 eV an atom, which is looser than the default. Each energy had the default, and the program's search for lower electronic states.", "rev-vdW-DF2": "Converged in the same way at its own lattice constant (+0.1%), with a cutoff of 420 eV. Its points began at r²SCAN+rVV10's, and it had no search of its own for other sites or paths.", "PBEsol": "Converged in the same way at its own lattice constant (-0.8%), with a cutoff of 420 eV. Its points began at r²SCAN+rVV10's, and it had no search of its own for other sites or paths.", "HSE06+D3(BJ)": "Single points on r²SCAN+rVV10's structures, at 420 eV, with the search for lower electronic states. D3 has its published weights, under which its coefficients can jump along a path, so the barriers are HSE06's without it. Only each route's highest saddle was repeated.", "search": "The learned potential PET-MAD-S v1.6.0 and then PET-OMAD-S v1.0.0, corrected to this case's 15 r²SCAN+rVV10 points, proposed the structures. From 6 unlike places it found 2 sites and traced 2 paths between sites. Exchange with the surface's atoms isn't covered. Every energy here is DFT's, but which sites a saddle joins, and the stability of each point in other directions, rest on that corrected potential.", "left_out": "The energies have no zero-point or thermal part, and no spin–orbit coupling. The cell is neutral, and the surface has no defects but those named."}, "known_errors": ["Against 87 measured barriers on flat faces, mostly of metals, r²SCAN+rVV10's median error is 26% (0.08 eV), more often too high than too low, which misses our mark of 20%. Between cases that share an adatom or a substrate and differ by over 0.1 eV, it has the right order in 169 of 186 pairs, with a mean error of 47% of the mean difference. The measurements have errors too, and those of different laboratories sometimes differ severalfold. Only 9 of them aren't on metals (Ge(001), Si(001), TiO2(110), graphene), and there the median error is 31% (0.09 eV), or 26% in PBEsol.", "Against 26 measured adsorption energies of metal atoms, nearly all on metals, r²SCAN+rVV10's median error is 26% (0.53 eV; always guessing the measured median gives 15%), and it binds too strongly in 21. That misses our mark of 10%.", "A harder search from other starts, begun on another potential, was made for 10 random cases of this sort. It changed 1 of 8 barriers by over 0.03 eV (+0.03 eV), and 1 more had a value in only one of the searches. Rearranged structures are only met by chance, and it met one over 0.1 eV below the usual search's lowest in none of those cases. In one its lowest site was 0.4 eV (15%) higher.", "In 5 random cases on sheets, a wider cell changed barriers by a mean of 0.01 eV (2% of their mean size) and at most 0.02 eV, and adsorption energies by a mean of 0.03 eV (1% of their mean size) and at most 0.08 eV. In 1 case the larger cell gave no barrier."], "meanings": "An adsorption energy is from the clean slab and the free atom, and is negative where the atom binds. A barrier for hopping is the highest saddle on the lowest route that was found from the adatom's lowest site to a copy of it, less that site's energy. A structure counts as rearranged, and not as a site, if an atom of the slab has left its place, or if the adatom lies over 2 Å below where it would touch the slab from above (by covalent radii).", "energies_eV": {"barrier for hopping, in the easiest direction": {"r²SCAN+rVV10": 0.263, "rev-vdW-DF2": 0.17, "PBEsol": 0.294, "HSE06": 0.133}, "adsorption energy": {"r²SCAN+rVV10": -1.481, "rev-vdW-DF2": -1.147, "PBEsol": -1.544, "HSE06+D3(BJ)": -1.127}}, "agreement_between_methods": ["The barrier for hopping spans 0.161 eV among these 4 methods, or 75% of their mean size.", "The adsorption energy spans 0.417 eV among these 4 methods, or 31% of their mean size.", "They agree on the sign of each energy that more than one of them gives."], "rates_per_second": {"about": "At 25, 100, 250 and 400 °C, for crossing one copy of that saddle from the site that its barrier counts from, by transition-state theory with no tunnelling or recrossing. Every method takes r²SCAN+rVV10's prefactors, which treat the adatom alone, on a held slab, as a quantum harmonic oscillator. The prefactors haven't been checked against measurements, and an error of 0.1 eV in a barrier changes a rate 49-fold at 25 °C and 5.6-fold at 400 °C.", "hopping, in the easiest direction": {"prefactor": "4.5e12, 4.5e12, 4.4e12, 4.4e12 (from vibrations of 3.8, 3.8 and 4.4 THz at the site, and 3.5 and 4.0 THz across the saddle)", "note": "The barrier is under 3 kT from 250 °C in HSE06, and from 400 °C in rev-vdW-DF2. The motion is then no longer by separate hops, and the rate is only a scale.", "r²SCAN+rVV10": "1.6e8, 1.2e9, 1.3e10, 4.7e10", "rev-vdW-DF2": "6.0e9, 2.3e10, 1.0e11, 2.4e11", "PBEsol": "4.8e7, 4.8e8, 6.5e9, 2.8e10", "HSE06": "2.5e10, 7.1e10, 2.3e11, 4.5e11", "fastest_over_slowest": "5.3e2, 1.5e2, 36, 16"}}, "routes_in_r²SCAN+rVV10": {"barrier for hopping, in the easiest direction": "Routes of this height span the whole plane. On the corrected potential one of them has 2 moves, of 1.9 and 1.9 Å, and advances by (1.6, 2.8) Å."}, "sites_and_saddles_in_r²SCAN+rVV10": {"lowest site": {"place": "the site above W", "nearest_neighbours_A": "3 S at 2.26, 1 W at 2.80", "height_over_the_clean_slab's_outermost_atom_A": 1.26, "most_displaced_atom_of_the_slab": "S, by 0.06 Å", "adatom's_Bader_charge_e": 0.36, "adatom's_Hirshfeld_moment_muB": 0.38, "cell's_moment_muB": 1.0, "highest_filled_and_lowest_empty_level_at_the_sampled_k_points_from_the_vacuum_eV": {"r²SCAN+rVV10": [-4.29, -3.96], "HSE06+D3(BJ)": [-4.09, -3.64]}, "atoms_around_the_adatom_A": "Cu 0.00 0.00 0.00; S 1.64 0.95 -1.22; S -1.65 0.95 -1.22; S 0.00 -1.90 -1.22; W 0.00 0.00 -2.80; S 3.23 -1.86 -1.25; S 0.00 3.73 -1.25; S -3.23 -1.86 -1.25"}, "saddle of the hop": {"energy_over_the_lowest_site_eV": 0.263, "place": "0.8 Å from a hexagon's centre", "nearest_neighbours_A": "2 S at 2.25, 1 S at 3.05, 1 W at 3.29", "height_over_the_clean_slab's_outermost_atom_A": 1.57, "most_displaced_atom_of_the_slab": "S, by 0.04 Å", "adatom's_Bader_charge_e": 0.31, "adatom's_Hirshfeld_moment_muB": 0.42, "cell's_moment_muB": 1.0, "highest_filled_and_lowest_empty_level_at_the_sampled_k_points_from_the_vacuum_eV": {"r²SCAN+rVV10": [-4.39, -3.94], "HSE06+D3(BJ)": [-4.17, -3.61]}, "adatom's_rough_share_of_the_motion_along_the_path": 0.97, "atoms_around_the_adatom_A": "Cu 0.00 0.00 0.00; S -1.63 -0.14 -1.55; S 1.63 -0.14 -1.55; S 0.00 2.62 -1.56; W 0.00 -1.08 -3.11; S 0.00 -2.95 -1.56; W -1.61 1.70 -3.11; W 1.61 1.70 -3.11"}, "other site 1": {"energy_over_the_lowest_site_eV": 0.181, "place": "a hexagon's centre", "nearest_neighbours_A": "3 S at 2.32", "height_over_the_clean_slab's_outermost_atom_A": 1.43, "most_displaced_atom_of_the_slab": "S, by 0.04 Å", "adatom's_Bader_charge_e": 0.38, "adatom's_Hirshfeld_moment_muB": 0.33, "cell's_moment_muB": 1.0, "highest_filled_and_lowest_empty_level_at_the_sampled_k_points_from_the_vacuum_eV": {"r²SCAN+rVV10": [-4.31, -3.96]}, "atoms_around_the_adatom_A": "Cu 0.00 0.00 0.00; S -1.61 -0.93 -1.39; S 1.61 -0.93 -1.39; S 0.00 1.86 -1.39; W 0.00 -1.86 -2.95; W -1.61 0.93 -2.95; W 1.61 0.93 -2.95; S 0.00 -3.72 -1.42; S -3.23 1.86 -1.42; S 3.23 1.86 -1.42"}}, "clean_surface": {"band_edges_on_a_Γ_centred_3x3_mesh_from_the_vacuum_eV": {"r²SCAN+rVV10": [-5.85, -4.26], "HSE06+D3(BJ)": [-6.06, -4.08]}, "the_same_at_the_k_points_of_the_adatom's_runs,_which_can_miss_the_edges": {"r²SCAN+rVV10": [-5.85, -3.97], "HSE06+D3(BJ)": [-6.06, -3.77]}}, "free_atom": {"moment_muB": {"r²SCAN+rVV10": 1.0, "rev-vdW-DF2": 1.0, "PBEsol": 1.0, "HSE06+D3(BJ)": 1.0}}, "run_times": ["r²SCAN+rVV10 scan of a sheet's lattice constant in the DFT code (3 atoms): 13 s on 8 vCPUs (AMD EPYC).", "r²SCAN+rVV10 relaxation of a clean slab (48 atoms): 109 s on 16 vCPUs (AMD EPYC).", "search for sites and paths on the learned potential PET-MAD-S v1.6.0 (49 atoms): 71 s on 8 vCPUs (AMD EPYC).", "r²SCAN+rVV10 single points that steer the search in the DFT code, 3 runs (49 atoms): 12 to 13 s each on one H100.", "search for sites and paths on the learned potential PET-OMAD-S v1.0.0, corrected to the DFT points so far, 3 runs (49 atoms): 58 to 107 s each on 8 vCPUs (Intel Xeon).", "r²SCAN+rVV10 points that settle a minimum, and its search for lower states, in the DFT code, 2 runs (49 atoms): 34 to 36 s each on one H100.", "r²SCAN+rVV10 points that settle a saddle, and its search for lower states, in the DFT code (49 atoms): 54 s on one H100.", "r²SCAN+rVV10 single point of a clean slab, with the search for lower states, in the DFT code (48 atoms): 109 s on 16 vCPUs (AMD EPYC).", "r²SCAN+rVV10 states of a free atom in the DFT code (1 atoms): 31 s on 8 vCPUs (AMD EPYC).", "r²SCAN+rVV10 single point of a clean slab, for its band edges, in the DFT code (48 atoms): 9 s on one H200.", "r²SCAN+rVV10 single points for the adatom's vibrations in the DFT code, 2 runs (49 atoms): 20 to 21 s each on one H100.", "rev-vdW-DF2 scan of a sheet's lattice constant in the DFT code (3 atoms): 23 s on 8 vCPUs (AMD EPYC).", "rev-vdW-DF2 relaxation of a clean slab, 2 runs (48 atoms): 16 to 61 s each on 16 vCPUs (AMD EPYC).", "rev-vdW-DF2 single point of a clean slab, with the search for lower states, in the DFT code (48 atoms): 30 s on 16 vCPUs (AMD EPYC).", "rev-vdW-DF2 states of a free atom in the DFT code (1 atoms): 23 s on 8 vCPUs (AMD EPYC).", "rev-vdW-DF2 points that settle a minimum, and its search for lower states, in the DFT code, 2 runs (49 atoms): 34 to 35 s each on one H100.", "rev-vdW-DF2 points that settle a saddle, and its search for lower states, in the DFT code (49 atoms): 27 s on one H100.", "PBEsol scan of a sheet's lattice constant in the DFT code (3 atoms): 12 s on 8 vCPUs (AMD EPYC).", "PBEsol relaxation of a clean slab, 2 runs (48 atoms): 7 to 35 s each on 16 vCPUs (AMD EPYC).", "PBEsol single point of a clean slab, with the search for lower states, in the DFT code (48 atoms): 26 s on 16 vCPUs (AMD EPYC).", "PBEsol states of a free atom in the DFT code (1 atoms): 11 s on 8 vCPUs (AMD EPYC).", "PBEsol points that settle a minimum, and its search for lower states, in the DFT code, 2 runs (49 atoms): 20 to 25 s each on one H100.", "PBEsol points that settle a saddle, and its search for lower states, in the DFT code (49 atoms): 26 s on one H100.", "HSE06+D3(BJ) single point of a clean slab, with the search for lower states, in the DFT code (48 atoms): 28 s on one H200.", "HSE06+D3(BJ) states of a free atom in the DFT code (1 atoms): 22 s on 8 vCPUs (AMD EPYC).", "HSE06+D3(BJ) single point of a clean slab, for its band edges, in the DFT code (48 atoms): 9 s on one H200.", "HSE06+D3(BJ) single points, with the search for lower states, in the DFT code (49 atoms): 59 s on one H100."]}